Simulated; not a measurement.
{"formula": "Co2Ga", "space_group": "I4/mmm", "property": "magnetic moments under pressure", "method": {"name": "r²SCAN, from cells of slightly less and more volume with the shape and atoms relaxed, at 0 K", "program": "dft", "known_error": "In our tests of r²SCAN on three strongly magnetic metals, the net moment's fall with pressure was within 12% of the measured one in two of them, but three times too small in YFe₂, and in 29 crystals whose d ln m/d ln V was 1 or more, another meta-GGA found no magnetic order in half, and typically differed by a factor of two in the rest."}, "notes": ["The remaining notes are on the crystal's structure and ground state.", "r²SCAN puts the magnetic metals Cr, Fe and Co too low in energy beside many of their compounds, so one that has been made can seem unstable, most of all where that element is among its competing phases.", "r²SCAN can give a metal moments that are too large, or that the real one lacks, and can choose the wrong order."], "structure": {"cell": {"a": 2.902, "c": 8.36}, "sites": [["Co", "4e", 0, 0, 0.3259], ["Ga", "2a", 0, 0, 0]], "relaxed_in": "r²SCAN", "starting_structure": "a calculated one from the Alexandria database"}, "values": {"log_moment_slope_with_log_volume": 0.83, "hydrostatic_bulk_modulus_GPa": 157}, "ground_state": {"method": "r²SCAN", "program": "dft", "energy_above_hull_meV_per_atom": 59, "magnetic_order": "ferromagnetic"}, "notes_on_the_results": {"notes": ["With 2% less and more volume (steps of 0.02 in ln V), and the shape and atoms relaxed, in the same magnetic order, the pressure changes by +3.22 and −3.07 GPa, which is a bulk modulus of 157 GPa. Each 1% of volume changes a by 0.46% and c by 0.08%.", "The integral of the spin density's size, which is 1.25 μB per atom, changes by −1.83% when squeezed and by +1.50% when stretched, so d ln m/d ln V is 0.83. The net moment changes by −0.065 and +0.050 μB per formula unit."]}, "run_times": {"this_property": ["r²SCAN relaxation in a fixed cell, 7 runs (3 atoms, 6,561 k-points, spin-polarised): from 8 s (1 step) to 16 s (3 steps) on 16 vCPUs (AMD EPYC), summing to 80 s."]}}